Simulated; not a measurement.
{"formula": "K2Be2Si6O15", "space_group": "Cmc2_1", "property": "infrared spectrum", "method": {"name": "r²SCAN, from the harmonic vibrations at Γ and the Born charges", "program": "dft", "known_error": "In our tests of r²SCAN on 200 measured infrared and Raman lines of 41 crystals, half of the frequencies were within 1.6% and nine in ten within 7%, soft ones worst, but no intensity was compared with a measurement."}, "notes": ["By symmetry, the optical modes are 33A2, seen in Raman spectra alone; and 41A1 + 32B1 + 41B2, seen in both Raman and infrared spectra.", "Only a few kinds of bond are examined in naming a mode's motion, so it may also stretch others.", "The lines are at their harmonic, transverse frequencies. Stability away from Γ wasn't calculated. Intensities are areas, averaged over directions and for a mole of the formula as it's written. A relative one has the largest as 100, and is null where symmetry forbids the line. Brackets give the direction of the field that is absorbed. Only the main shares of the kinetic energy are given.", "The remaining notes are on the crystal's structure and ground state.", "The gap in r²SCAN is typically 20 to 30% too narrow, by our tests."], "caution": "Some of these results are doubtful; see the notes after them.", "structure": {"cell": {"a": 7.474, "b": 15.52, "c": 11.454}, "sites": [["K", "4a", 0, 0.0966, 0], ["K", "4a", 0, 0.2423, 0.2774], ["Be", "8b", 0.1532, 0.382, 0.6431], ["Si", "4a", 0, 0.3511, 0.8813], ["Si", "4a", 0, 0.4526, 0.419], ["Si", "8b", 0.2065, 0.0558, 0.7256], ["Si", "8b", 0.2112, 0.2111, 0.5495], ["O", "4a", 0, 0.0746, 0.7657], ["O", "4a", 0, 0.2037, 0.5131], ["O", "4a", 0, 0.3567, 0.7421], ["O", "4a", 0, 0.4025, 0.5406], ["O", "4a", 0, 0.4452, 0.9406], ["O", "8b", 0.1777, 0.425, 0.3449], ["O", "8b", 0.18, 0.3012, 0.9259], ["O", "8b", 0.2276, 0.0378, 0.174], ["O", "8b", 0.2325, 0.2001, 0.1073], ["O", "8b", 0.2359, 0.3681, 0.1353]], "relaxed_in": "r²SCAN", "starting_structure": "a measured one from the Crystallography Open Database"}, "values": {"infrared_active_lines": 114, "strongest_line_cm-1": 1042, "its_intensity_km_per_mol": 2648, "total_intensity_km_per_mol": 18523, "highest_polar_longitudinal_frequency_cm-1": 1252, "lines": [{"frequency_cm-1": 61, "symmetry": "A1 (∥ c)", "relative_intensity": 0, "raman_active": true, "kinetic_energy": "K 93%"}, {"frequency_cm-1": 63, "symmetry": "B2 (∥ b)", "relative_intensity": 0, "raman_active": true, "kinetic_energy": "K 79%, O 16%"}, {"frequency_cm-1": 66, "symmetry": "B1 (∥ a)", "relative_intensity": 0, "raman_active": true, "kinetic_energy": "O 61%, K 20%, Si 18%"}, {"frequency_cm-1": 69, "symmetry": "A1 (∥ c)", "relative_intensity": 0, "raman_active": true, "kinetic_energy": "K 60%, O 25%"}, {"frequency_cm-1": 70, "symmetry": "A2", "relative_intensity": null, "raman_active": true, "kinetic_energy": "O 65%, Si 19%"}, {"frequency_cm-1": 81, "symmetry": "B2 (∥ b)", "relative_intensity": 1, "raman_active": true, "kinetic_energy": "K 51%, O 38%"}, {"frequency_cm-1": 87, "symmetry": "B2 (∥ b)", "relative_intensity": 0, "raman_active": true, "kinetic_energy": "O 64%, K 23%"}, {"frequency_cm-1": 92, "symmetry": "A2", "relative_intensity": null, "raman_active": true, "kinetic_energy": "O 60%, Si 28%"}, {"frequency_cm-1": 99, "symmetry": "A1 (∥ c)", "relative_intensity": 0, "raman_active": true, "kinetic_energy": "O 73%"}, {"frequency_cm-1": 100, "symmetry": "B1 (∥ a)", "relative_intensity": 0, "raman_active": true, "kinetic_energy": "O 64%, K 31%"}, {"frequency_cm-1": 112, "symmetry": "A2", "relative_intensity": null, "raman_active": true, "kinetic_energy": "K 50%, O 43%"}, {"frequency_cm-1": 116, "symmetry": "B2 (∥ b)", "relative_intensity": 0, "raman_active": true, "kinetic_energy": "O 58%, K 34%"}, {"frequency_cm-1": 118, "symmetry": "A2", "relative_intensity": null, "raman_active": true, "kinetic_energy": "K 44%, O 36%, Si 20%"}, {"frequency_cm-1": 121, "symmetry": "B1 (∥ a)", "relative_intensity": 2, "raman_active": true, "kinetic_energy": "K 49%, O 40%"}, {"frequency_cm-1": 124, "symmetry": "A1 (∥ c)", "relative_intensity": 0, "raman_active": true, "kinetic_energy": "O 46%, K 36%, Si 17%"}, {"frequency_cm-1": 133, "symmetry": "A1 (∥ c)", "relative_intensity": 0, "raman_active": true, "kinetic_energy": "O 66%, K 25%"}, {"frequency_cm-1": 137, "symmetry": "A2", "relative_intensity": null, "raman_active": true, "kinetic_energy": "K 54%, O 41%"}, {"frequency_cm-1": 137, "symmetry": "B1 (∥ a)", "relative_intensity": 0, "raman_active": true, "kinetic_energy": "O 63%, K 22%"}, {"frequency_cm-1": 144, "symmetry": "B2 (∥ b)", "relative_intensity": 0, "raman_active": true, "kinetic_energy": "O 67%, K 24%"}, {"frequency_cm-1": 149, "symmetry": "A1 (∥ c)", "relative_intensity": 0, "raman_active": true, "kinetic_energy": "O 53%, K 40%"}, {"frequency_cm-1": 152, "symmetry": "B2 (∥ b)", "relative_intensity": 0, "raman_active": true, "kinetic_energy": "K 82%"}, {"frequency_cm-1": 162, "symmetry": "A1 (∥ c)", "relative_intensity": 1, "raman_active": true, "kinetic_energy": "O 48%, K 35%, Si 16%"}, {"frequency_cm-1": 163, "symmetry": "B1 (∥ a)", "relative_intensity": 2, "raman_active": true, "kinetic_energy": "K 47%, O 41%"}, {"frequency_cm-1": 166, "symmetry": "B2 (∥ b)", "relative_intensity": 0, "raman_active": true, "kinetic_energy": "O 68%, Si 31%"}, {"frequency_cm-1": 171, "symmetry": "A2", "relative_intensity": null, "raman_active": true, "kinetic_energy": "O 80%"}, {"frequency_cm-1": 171, "symmetry": "B1 (∥ a)", "relative_intensity": 0, "raman_active": true, "kinetic_energy": "O 80%"}, {"frequency_cm-1": 175, "symmetry": "A1 (∥ c)", "relative_intensity": 0, "raman_active": true, "kinetic_energy": "O 44%, K 32%, Si 24%"}, {"frequency_cm-1": 179, "symmetry": "B2 (∥ b)", "relative_intensity": 0, "raman_active": true, "kinetic_energy": "K 71%, O 26%"}, {"frequency_cm-1": 180, "symmetry": "A2", "relative_intensity": null, "raman_active": true, "kinetic_energy": "O 63%, Si 28%"}, {"frequency_cm-1": 185, "symmetry": "A1 (∥ c)", "relative_intensity": 0, "raman_active": true, "kinetic_energy": "O 68%, K 18%"}, {"frequency_cm-1": 203, "symmetry": "B2 (∥ b)", "relative_intensity": 0, "raman_active": true, "kinetic_energy": "O 72%, Si 20%"}, {"frequency_cm-1": 207, "symmetry": "A1 (∥ c)", "relative_intensity": 0, "raman_active": true, "kinetic_energy": "O 61%, K 24%"}, {"frequency_cm-1": 209, "symmetry": "B1 (∥ a)", "relative_intensity": 0, "raman_active": true, "kinetic_energy": "O 55%, Si 38%"}, {"frequency_cm-1": 213, "symmetry": "A2", "relative_intensity": null, "raman_active": true, "kinetic_energy": "O 72%"}, {"frequency_cm-1": 216, "symmetry": "B2 (∥ b)", "relative_intensity": 0, "raman_active": true, "kinetic_energy": "O 76%"}, {"frequency_cm-1": 238, "symmetry": "B1 (∥ a)", "relative_intensity": 0, "raman_active": true, "kinetic_energy": "O 80%"}, {"frequency_cm-1": 246, "symmetry": "A1 (∥ c)", "relative_intensity": 0, "raman_active": true, "kinetic_energy": "O 86%"}, {"frequency_cm-1": 251, "symmetry": "A2", "relative_intensity": null, "raman_active": true, "kinetic_energy": "O 73%, Si 27%"}, {"frequency_cm-1": 259, "symmetry": "A2", "relative_intensity": null, "raman_active": true, "kinetic_energy": "O 68%, Si 29%"}, {"frequency_cm-1": 264, "symmetry": "B2 (∥ b)", "relative_intensity": 0, "raman_active": true, "kinetic_energy": "O 75%, Si 21%"}, {"frequency_cm-1": 271, "symmetry": "A2", "relative_intensity": null, "raman_active": true, "kinetic_energy": "O 81%"}, {"frequency_cm-1": 273, "symmetry": "A1 (∥ c)", "relative_intensity": 0, "raman_active": true, "kinetic_energy": "O 76%, Si 21%"}, {"frequency_cm-1": 281, "symmetry": "B1 (∥ a)", "relative_intensity": 0, "raman_active": true, "kinetic_energy": "O 83%"}, {"frequency_cm-1": 281, "symmetry": "B2 (∥ b)", "relative_intensity": 0, "raman_active": true, "kinetic_energy": "O 80%, Si 19%"}, {"frequency_cm-1": 294, "symmetry": "B1 (∥ a)", "relative_intensity": 0, "raman_active": true, "kinetic_energy": "O 75%, Si 20%"}, {"frequency_cm-1": 311, "symmetry": "B2 (∥ b)", "relative_intensity": 0, "raman_active": true, "kinetic_energy": "O 90%"}, {"frequency_cm-1": 313, "symmetry": "B1 (∥ a)", "relative_intensity": 0, "raman_active": true, "kinetic_energy": "O 61%, Si 29%"}, {"frequency_cm-1": 319, "symmetry": "A1 (∥ c)", "relative_intensity": 0, "raman_active": true, "kinetic_energy": "O 75%, Si 22%"}, {"frequency_cm-1": 320, "symmetry": "A2", "relative_intensity": null, "raman_active": true, "kinetic_energy": "O 74%, Si 23%"}, {"frequency_cm-1": 324, "symmetry": "A2", "relative_intensity": null, "raman_active": true, "kinetic_energy": "O 53%, Si 39%"}, {"frequency_cm-1": 324, "symmetry": "B2 (∥ b)", "relative_intensity": 0, "raman_active": true, "kinetic_energy": "O 55%, Si 31%"}, {"frequency_cm-1": 330, "symmetry": "A1 (∥ c)", "relative_intensity": 0, "raman_active": true, "kinetic_energy": "O 91%"}, {"frequency_cm-1": 344, "symmetry": "B2 (∥ b)", "relative_intensity": 0, "raman_active": true, "kinetic_energy": "O 89%"}, {"frequency_cm-1": 349, "symmetry": "A1 (∥ c)", "relative_intensity": 0, "raman_active": true, "kinetic_energy": "O 92%"}, {"frequency_cm-1": 354, "symmetry": "B1 (∥ a)", "relative_intensity": 2, "raman_active": true, "kinetic_energy": "O 69%, Si 30%"}, {"frequency_cm-1": 357, "symmetry": "A1 (∥ c)", "relative_intensity": 7, "raman_active": true, "kinetic_energy": "O 83%"}, {"frequency_cm-1": 361, "symmetry": "B2 (∥ b)", "relative_intensity": 0, "raman_active": true, "kinetic_energy": "O 87%"}, {"frequency_cm-1": 362, "symmetry": "B1 (∥ a)", "relative_intensity": 4, "raman_active": true, "kinetic_energy": "O 62%, Si 34%"}, {"frequency_cm-1": 374, "symmetry": "B2 (∥ b)", "relative_intensity": 0, "raman_active": true, "kinetic_energy": "O 85%"}, {"frequency_cm-1": 384, "symmetry": "A1 (∥ c)", "relative_intensity": 1, "raman_active": true, "kinetic_energy": "O 74%, Si 22%"}, {"frequency_cm-1": 389, "symmetry": "A2", "relative_intensity": null, "raman_active": true, "kinetic_energy": "O 74%, Si 22%"}, {"frequency_cm-1": 395, "symmetry": "A2", "relative_intensity": null, "raman_active": true, "kinetic_energy": "O 69%, Si 28%"}, {"frequency_cm-1": 401, "symmetry": "A1 (∥ c)", "relative_intensity": 0, "raman_active": true, "kinetic_energy": "O 90%"}, {"frequency_cm-1": 403, "symmetry": "B1 (∥ a)", "relative_intensity": 0, "raman_active": true, "kinetic_energy": "O 81%, Si 17%"}, {"frequency_cm-1": 411, "symmetry": "B2 (∥ b)", "relative_intensity": 0, "raman_active": true, "kinetic_energy": "O 86%"}, {"frequency_cm-1": 417, "symmetry": "A2", "relative_intensity": null, "raman_active": true, "kinetic_energy": "O 69%, Si 25%"}, {"frequency_cm-1": 419, "symmetry": "B2 (∥ b)", "relative_intensity": 3, "raman_active": true, "kinetic_energy": "O 78%, Si 21%"}, {"frequency_cm-1": 422, "symmetry": "B1 (∥ a)", "relative_intensity": 0, "raman_active": true, "kinetic_energy": "O 62%, Si 35%"}, {"frequency_cm-1": 427, "symmetry": "B1 (∥ a)", "relative_intensity": 27, "raman_active": true, "kinetic_energy": "O 61%, Si 34%"}, {"frequency_cm-1": 431, "symmetry": "A1 (∥ c)", "relative_intensity": 14, "raman_active": true, "kinetic_energy": "O 64%, Si 35%"}, {"frequency_cm-1": 431, "symmetry": "A2", "relative_intensity": null, "raman_active": true, "kinetic_energy": "O 76%, Si 21%"}, {"frequency_cm-1": 435, "symmetry": "A1 (∥ c)", "relative_intensity": 1, "raman_active": true, "kinetic_energy": "O 76%, Si 19%"}, {"frequency_cm-1": 436, "symmetry": "B2 (∥ b)", "relative_intensity": 17, "raman_active": true, "kinetic_energy": "O 80%, Si 16%"}, {"frequency_cm-1": 444, "symmetry": "A2", "relative_intensity": null, "raman_active": true, "kinetic_energy": "O 69%, Si 28%"}, {"frequency_cm-1": 456, "symmetry": "A1 (∥ c)", "relative_intensity": 0, "raman_active": true, "kinetic_energy": "O 97%"}, {"frequency_cm-1": 460, "symmetry": "B1 (∥ a)", "relative_intensity": 0, "raman_active": true, "kinetic_energy": "O 79%"}, {"frequency_cm-1": 467, "symmetry": "B2 (∥ b)", "relative_intensity": 0, "raman_active": true, "kinetic_energy": "O 88%"}, {"frequency_cm-1": 471, "symmetry": "B2 (∥ b)", "relative_intensity": 7, "raman_active": true, "kinetic_energy": "O 80%, Si 19%"}, {"frequency_cm-1": 476, "symmetry": "A1 (∥ c)", "relative_intensity": 3, "raman_active": true, "kinetic_energy": "O 63%, Si 32%"}, {"frequency_cm-1": 482, "symmetry": "A1 (∥ c)", "relative_intensity": 2, "raman_active": true, "kinetic_energy": "O 83%"}, {"frequency_cm-1": 485, "symmetry": "B2 (∥ b)", "relative_intensity": 8, "raman_active": true, "kinetic_energy": "O 83%, Si 17%"}, {"frequency_cm-1": 491, "symmetry": "B1 (∥ a)", "relative_intensity": 0, "raman_active": true, "kinetic_energy": "O 78%"}, {"frequency_cm-1": 496, "symmetry": "A1 (∥ c)", "relative_intensity": 4, "raman_active": true, "kinetic_energy": "O 92%"}, {"frequency_cm-1": 501, "symmetry": "A2", "relative_intensity": null, "raman_active": true, "kinetic_energy": "O 77%"}, {"frequency_cm-1": 511, "symmetry": "B1 (∥ a)", "relative_intensity": 0, "raman_active": true, "kinetic_energy": "O 55%, Be 31%"}, {"frequency_cm-1": 517, "symmetry": "B2 (∥ b)", "relative_intensity": 1, "raman_active": true, "kinetic_energy": "O 66%, Si 32%"}, {"frequency_cm-1": 523, "symmetry": "A2", "relative_intensity": null, "raman_active": true, "kinetic_energy": "Be 78%, O 20%", "motion": "stretches Be–O"}, {"frequency_cm-1": 529, "symmetry": "B1 (∥ a)", "relative_intensity": 0, "raman_active": true, "kinetic_energy": "Be 55%, O 38%", "motion": "stretches Be–O"}, {"frequency_cm-1": 543, "symmetry": "A2", "relative_intensity": null, "raman_active": true, "kinetic_energy": "O 79%, Si 19%"}, {"frequency_cm-1": 579, "symmetry": "B2 (∥ b)", "relative_intensity": 1, "raman_active": true, "kinetic_energy": "O 58%, Si 39%"}, {"frequency_cm-1": 579, "symmetry": "A1 (∥ c)", "relative_intensity": 0, "raman_active": true, "kinetic_energy": "O 53%, Si 42%"}, {"frequency_cm-1": 596, "symmetry": "B2 (∥ b)", "relative_intensity": 5, "raman_active": true, "kinetic_energy": "O 60%, Si 32%"}, {"frequency_cm-1": 599, "symmetry": "A2", "relative_intensity": null, "raman_active": true, "kinetic_energy": "Si 51%, O 37%"}, {"frequency_cm-1": 612, "symmetry": "A1 (∥ c)", "relative_intensity": 17, "raman_active": true, "kinetic_energy": "O 55%, Si 36%"}, {"frequency_cm-1": 625, "symmetry": "B1 (∥ a)", "relative_intensity": 5, "raman_active": true, "kinetic_energy": "Si 49%, O 46%"}, {"frequency_cm-1": 642, "symmetry": "A1 (∥ c)", "relative_intensity": 0, "raman_active": true, "kinetic_energy": "Si 66%, O 31%"}, {"frequency_cm-1": 652, "symmetry": "B2 (∥ b)", "relative_intensity": 3, "raman_active": true, "kinetic_energy": "Si 47%, O 31%, Be 23%"}, {"frequency_cm-1": 679, "symmetry": "A1 (∥ c)", "relative_intensity": 5, "raman_active": true, "kinetic_energy": "Si 60%, O 22%, Be 18%"}, {"frequency_cm-1": 702, "symmetry": "B2 (∥ b)", "relative_intensity": 3, "raman_active": true, "kinetic_energy": "Si 76%, O 24%"}, {"frequency_cm-1": 709, "symmetry": "A2", "relative_intensity": null, "raman_active": true, "kinetic_energy": "Si 47%, O 29%, Be 24%"}, {"frequency_cm-1": 714, "symmetry": "B1 (∥ a)", "relative_intensity": 21, "raman_active": true, "kinetic_energy": "Si 37%, O 33%, Be 30%"}, {"frequency_cm-1": 731, "symmetry": "B1 (∥ a)", "relative_intensity": 8, "raman_active": true, "kinetic_energy": "Si 56%, Be 27%, O 18%"}, {"frequency_cm-1": 732, "symmetry": "A1 (∥ c)", "relative_intensity": 24, "raman_active": true, "kinetic_energy": "Be 56%, Si 30%", "motion": "stretches Be–O"}, {"frequency_cm-1": 740, "symmetry": "B2 (∥ b)", "relative_intensity": 1, "raman_active": true, "kinetic_energy": "Be 49%, Si 38%"}, {"frequency_cm-1": 747, "symmetry": "A2", "relative_intensity": null, "raman_active": true, "kinetic_energy": "Si 45%, Be 31%, O 24%", "motion": "stretches Be–O and Si–O"}, {"frequency_cm-1": 763, "symmetry": "B2 (∥ b)", "relative_intensity": 0, "raman_active": true, "kinetic_energy": "Si 75%, O 16%"}, {"frequency_cm-1": 767, "symmetry": "A1 (∥ c)", "relative_intensity": 0, "raman_active": true, "kinetic_energy": "Si 81%, O 15%", "motion": "stretches Si–O"}, {"frequency_cm-1": 772, "symmetry": "A2", "relative_intensity": null, "raman_active": true, "kinetic_energy": "Si 60%, O 21%, Be 19%"}, {"frequency_cm-1": 779, "symmetry": "B1 (∥ a)", "relative_intensity": 30, "raman_active": true, "kinetic_energy": "Si 59%, O 24%, Be 16%"}, {"frequency_cm-1": 801, "symmetry": "A1 (∥ c)", "relative_intensity": 3, "raman_active": true, "kinetic_energy": "Si 75%, O 21%", "motion": "stretches Si–O"}, {"frequency_cm-1": 809, "symmetry": "B1 (∥ a)", "relative_intensity": 0, "raman_active": true, "kinetic_energy": "Be 67%, Si 24%", "motion": "stretches Be–O"}, {"frequency_cm-1": 811, "symmetry": "B2 (∥ b)", "relative_intensity": 0, "raman_active": true, "kinetic_energy": "Si 66%, O 25%"}, {"frequency_cm-1": 814, "symmetry": "A2", "relative_intensity": null, "raman_active": true, "kinetic_energy": "Be 63%, Si 27%", "motion": "stretches Be–O"}, {"frequency_cm-1": 852, "symmetry": "A1 (∥ c)", "relative_intensity": 0, "raman_active": true, "kinetic_energy": "Be 68%, O 17%, Si 15%", "motion": "stretches Be–O"}, {"frequency_cm-1": 857, "symmetry": "B2 (∥ b)", "relative_intensity": 21, "raman_active": true, "kinetic_energy": "Be 62%, Si 23%, O 15%", "motion": "stretches Be–O"}, {"frequency_cm-1": 868, "symmetry": "A1 (∥ c)", "relative_intensity": 1, "raman_active": true, "kinetic_energy": "Be 66%, Si 20%", "motion": "stretches Be–O"}, {"frequency_cm-1": 874, "symmetry": "B2 (∥ b)", "relative_intensity": 0, "raman_active": true, "kinetic_energy": "Be 76%", "motion": "stretches Be–O"}, {"frequency_cm-1": 983, "symmetry": "A2", "relative_intensity": null, "raman_active": true, "kinetic_energy": "O 76%, Si 24%", "motion": "stretches Si–O"}, {"frequency_cm-1": 983, "symmetry": "B1 (∥ a)", "relative_intensity": 36, "raman_active": true, "kinetic_energy": "O 76%, Si 24%", "motion": "stretches Si–O"}, {"frequency_cm-1": 987, "symmetry": "A1 (∥ c)", "relative_intensity": 69, "raman_active": true, "kinetic_energy": "O 65%, Si 35%", "motion": "stretches Si–O"}, {"frequency_cm-1": 989, "symmetry": "A2", "relative_intensity": null, "raman_active": true, "kinetic_energy": "O 77%, Si 23%", "motion": "stretches Si–O"}, {"frequency_cm-1": 989, "symmetry": "B1 (∥ a)", "relative_intensity": 84, "raman_active": true, "kinetic_energy": "O 77%, Si 23%", "motion": "stretches Si–O"}, {"frequency_cm-1": 997, "symmetry": "B2 (∥ b)", "relative_intensity": 4, "raman_active": true, "kinetic_energy": "O 62%, Si 38%", "motion": "stretches Si–O"}, {"frequency_cm-1": 1028, "symmetry": "A1 (∥ c)", "relative_intensity": 42, "raman_active": true, "kinetic_energy": "O 78%, Si 20%", "motion": "stretches Si–O"}, {"frequency_cm-1": 1030, "symmetry": "A2", "relative_intensity": null, "raman_active": true, "kinetic_energy": "O 76%, Si 23%", "motion": "stretches Si–O"}, {"frequency_cm-1": 1030, "symmetry": "B1 (∥ a)", "relative_intensity": 1, "raman_active": true, "kinetic_energy": "O 77%, Si 23%", "motion": "stretches Si–O"}, {"frequency_cm-1": 1035, "symmetry": "A1 (∥ c)", "relative_intensity": 0, "raman_active": true, "kinetic_energy": "O 65%, Si 34%", "motion": "stretches Si–O"}, {"frequency_cm-1": 1042, "symmetry": "B2 (∥ b)", "relative_intensity": 100, "raman_active": true, "kinetic_energy": "O 69%, Si 30%", "motion": "stretches Si–O"}, {"frequency_cm-1": 1043, "symmetry": "A2", "relative_intensity": null, "raman_active": true, "kinetic_energy": "O 70%, Si 28%", "motion": "stretches Si–O"}, {"frequency_cm-1": 1044, "symmetry": "B1 (∥ a)", "relative_intensity": 5, "raman_active": true, "kinetic_energy": "O 69%, Si 29%", "motion": "stretches Si–O"}, {"frequency_cm-1": 1050, "symmetry": "B2 (∥ b)", "relative_intensity": 9, "raman_active": true, "kinetic_energy": "O 78%, Si 20%", "motion": "stretches Si–O"}, {"frequency_cm-1": 1066, "symmetry": "A1 (∥ c)", "relative_intensity": 6, "raman_active": true, "kinetic_energy": "O 67%, Si 31%", "motion": "stretches Si–O"}, {"frequency_cm-1": 1086, "symmetry": "A2", "relative_intensity": null, "raman_active": true, "kinetic_energy": "O 79%, Si 20%", "motion": "stretches Si–O"}, {"frequency_cm-1": 1088, "symmetry": "B1 (∥ a)", "relative_intensity": 5, "raman_active": true, "kinetic_energy": "O 79%, Si 20%", "motion": "stretches Si–O"}, {"frequency_cm-1": 1096, "symmetry": "A1 (∥ c)", "relative_intensity": 2, "raman_active": true, "kinetic_energy": "O 79%, Si 18%", "motion": "stretches Si–O"}, {"frequency_cm-1": 1102, "symmetry": "B2 (∥ b)", "relative_intensity": 23, "raman_active": true, "kinetic_energy": "O 73%, Si 25%", "motion": "stretches Si–O"}, {"frequency_cm-1": 1115, "symmetry": "B2 (∥ b)", "relative_intensity": 4, "raman_active": true, "kinetic_energy": "O 72%, Si 26%", "motion": "stretches Si–O"}, {"frequency_cm-1": 1120, "symmetry": "B1 (∥ a)", "relative_intensity": 0, "raman_active": true, "kinetic_energy": "O 79%, Si 17%", "motion": "stretches Si–O"}, {"frequency_cm-1": 1121, "symmetry": "A2", "relative_intensity": null, "raman_active": true, "kinetic_energy": "O 81%", "motion": "stretches Si–O"}, {"frequency_cm-1": 1123, "symmetry": "B2 (∥ b)", "relative_intensity": 0, "raman_active": true, "kinetic_energy": "O 78%, Si 22%", "motion": "stretches Si–O"}, {"frequency_cm-1": 1136, "symmetry": "A1 (∥ c)", "relative_intensity": 0, "raman_active": true, "kinetic_energy": "O 79%, Si 18%", "motion": "stretches Si–O"}, {"frequency_cm-1": 1139, "symmetry": "B1 (∥ a)", "relative_intensity": 0, "raman_active": true, "kinetic_energy": "O 76%, Si 23%", "motion": "stretches Si–O"}, {"frequency_cm-1": 1140, "symmetry": "A2", "relative_intensity": null, "raman_active": true, "kinetic_energy": "O 74%, Si 25%", "motion": "stretches Si–O"}, {"frequency_cm-1": 1159, "symmetry": "B2 (∥ b)", "relative_intensity": 6, "raman_active": true, "kinetic_energy": "O 76%, Si 19%", "motion": "stretches Si–O"}, {"frequency_cm-1": 1162, "symmetry": "A1 (∥ c)", "relative_intensity": 0, "raman_active": true, "kinetic_energy": "O 72%, Si 26%", "motion": "stretches Si–O"}, {"frequency_cm-1": 1170, "symmetry": "A1 (∥ c)", "relative_intensity": 11, "raman_active": true, "kinetic_energy": "O 76%, Si 20%", "motion": "stretches Si–O"}, {"frequency_cm-1": 1208, "symmetry": "B2 (∥ b)", "relative_intensity": 19, "raman_active": true, "kinetic_energy": "O 69%, Si 28%", "motion": "stretches Si–O"}]}, "ground_state": {"method": "r²SCAN", "program": "dft", "energy_above_hull_meV_per_atom": 0, "magnetic_order": "none"}, "notes_on_the_results": {"notes": ["The second strongest line, at 989 cm⁻¹, is 84% as strong as the strongest, so a small error could make them change places.", "The Born charges, as means over directions and each element's atoms, are 1.19 for K, 1.91 for Be, 3.22 for Si and −1.70 for O. A line's dipole needn't follow from the mean Born charges, since their principal values run from −2.92 to −1.02 for O."]}, "run_times": {"this_property": ["r²SCAN DFPT Γ-point phonons, permittivity and Born charges with their ground state (50 atoms, 18 k-points, further k-points of its own for the field's response): 8.2 min on 16 vCPUs (Intel Xeon)."]}}